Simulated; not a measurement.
{"formula": "ScGeTaO6", "space_group": "P4_2nm", "property": "band gap under pressure", "method": {"name": "r²SCAN, from cells of slightly less and more volume with the shape and atoms relaxed, at 0 K", "program": "dft", "known_error": "In our tests of r²SCAN on nine mostly stiff crystals without moments, the gap's dE/d ln V was on average 1.0 eV from the measured one and its dE/dP 7 meV per GPa, though a soft crystal's error per GPa can be many times that."}, "notes": ["The slopes leave out spin–orbit coupling, which can change them.", "The remaining notes are on the crystal's structure and ground state.", "The gap in r²SCAN is typically 20 to 30% too narrow, by our tests."], "values": {"gap_slope_with_pressure_meV_per_GPa": 5.3, "gap_slope_with_log_volume_eV": -1.18, "least_direct_gap_slope_with_log_volume_eV": -1.18, "hydrostatic_bulk_modulus_GPa": 222}, "structure": {"cell": {"a": 4.649, "c": 9.135}, "sites": [["Sc", "2a", 0, 0, 0], ["Ge", "2a", 0, 0, 0.3303], ["Ta", "2a", 0, 0, 0.6673], ["O", "4c", 0.1836, 0.1836, 0.4898], ["O", "4c", 0.1962, 0.1962, 0.178], ["O", "4c", 0.208, 0.208, 0.8192]], "relaxed_in": "r²SCAN", "starting_structure": "a calculated one from the Alexandria database"}, "ground_state": {"method": "r²SCAN", "program": "dft", "energy_above_hull_meV_per_atom": 57, "band_gap_eV": 2.91, "band_gap_with_spin_orbit_eV": 2.91, "magnetic_order": "none"}, "notes_on_the_results": {"notes": ["With 2% less and more volume (steps of 0.02 in ln V), and the shape and atoms relaxed, the pressure changes by +4.67 and −4.22 GPa, which is a bulk modulus of 222 GPa. Each 1% of volume changes a by 0.39% and c by 0.21%.", "The r²SCAN gap changes by +25 meV when squeezed and by −22 meV when stretched, so dE/d ln V is −1.18 eV and dE/dP is 5.3 meV per GPa.", "The gap stays direct, so the least direct gap has nearly the same slope."]}, "run_times": {"this_property": ["r²SCAN relaxation in a fixed cell, 5 runs (18 atoms, 192 k-points): from 8 s (1 step) to 18 s (5 steps) on 16 vCPUs (AMD EPYC), summing to 67 s.", "r²SCAN single point with band energies, 3 runs (18 atoms, 75 k-points, bands at 30 k-points): 14 to 15 s each on 4 vCPUs (AMD EPYC), summing to 44 s.", "Together these used 21 vCPU-minutes."]}}